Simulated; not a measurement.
{"series": "on α-cristobalite SiO₂(101) with 4.9 single silanols per nm²: first MCl₄ binds at O–H and loses Cl as HCl; and in this step H₂O₂ replaces the grafted group's Cl with OOH, releasing HCl", "what_changes": "the central atom M", "about": "These values are gathered from the members' own records, and the series may have further members that aren't given here. A pair of members is compared in the methods that have both. The methods disagree on it if two put it in opposite orders, each by more than any stated margin, and it's otherwise too close to tell if one is within that margin. Signs are counted likewise. A percentage is null where the mean size is within the margin. Agreement between methods doesn't show that they're right.", "quantities": [{"quantity": "the barrier from the lowest earlier minimum on the surface to the saddle, in eV", "methods_and_checks": [{"for": ["Si"], "about": "Plane-wave PAW DFT on slabs in VASP 6.6.1, with no zero-point terms. A learned potential proposed the structures, r²SCAN+rVV10 converged them, and any other method is a single point on those. This sort of step missed our check against measurements. Against 4 measured apparent activation energies, of silanes with silica's OH and of water with Al–CH₃, with zero-point terms added, r²SCAN+rVV10 was off by 0.27 eV on average (31% of their mean size), and too low in 2. On the same structures the error was 0.26 eV (30%) in HSE06-D3(BJ), 0.28 eV (33%) in rev-vdW-DF2, 0.48 eV (56%) in RPBE. Of 5 differences over 0.3 eV between those cases, r²SCAN+rVV10 had the right sign in 3, and was off by 0.45 eV (55%) on average. One reference was measured in supercritical CO₂, and one is our slope through two measured rates. No barrier of a metal precursor, or on a nitride, was checked. As a rough test of energies, one molecule's ligand exchanges in r²SCAN+rVV10 released this share of a whole cycle's measured heat, which includes the film's condensation: 72% for Al₂O₃. These checks, and any counts of repeated searches, are from calculations in our DFT code, another code. On our DFT code's structures for 81 cases, VASP's barriers and energies differed from that code's by a mean 0.016 eV in r²SCAN+rVV10 (1.4% of their mean size), by 0.009 eV or less in HSE06-D3(BJ) and RPBE (under 1%), and by 0.031 eV in rev-vdW-DF2 (3%). In the 38 quickest of 64 cases that were repeated whole, r²SCAN+rVV10's values differed by a median 0.013 eV (1%). But three of those searches ended with another path or site, and had values up to fourfold, or 1.5 eV, apart. RPBE has no dispersion term, so can put a state that dispersion binds, as it does a large adsorbed molecule, far too high. The methods' agreement is therefore also counted without it. A value “on a cluster” is a hybrid's on the slab, corrected to the named method on a cluster that is cut from it, and so isn't independent of that hybrid's."}, {"for": ["Zr"], "about": "Plane-wave PAW DFT on slabs in VASP 6.6.1, with no zero-point terms. A learned potential proposed the structures, r²SCAN+rVV10 converged them, and any other method is a single point on those. This sort of step missed our check against measurements. Against 4 measured apparent activation energies, of silanes with silica's OH and of water with Al–CH₃, with zero-point terms added, r²SCAN+rVV10 was off by 0.27 eV on average (31% of their mean size), and too low in 2. On the same structures the error was 0.26 eV (30%) in HSE06-D3(BJ), 0.28 eV (33%) in rev-vdW-DF2, 0.48 eV (56%) in RPBE. Of 5 differences over 0.3 eV between those cases, r²SCAN+rVV10 had the right sign in 3, and was off by 0.45 eV (55%) on average. One reference was measured in supercritical CO₂, and one is our slope through two measured rates. No barrier of a metal precursor, or on a nitride, was checked. As a rough test of energies, one molecule's ligand exchanges in r²SCAN+rVV10 released this share of a whole cycle's measured heat, which includes the film's condensation: 72% for Al₂O₃. These checks, and any counts of repeated searches, are from calculations in our DFT code, another code. On our DFT code's structures for 81 cases, VASP's barriers and energies differed from that code's by a mean 0.016 eV in r²SCAN+rVV10 (1.4% of their mean size), by 0.009 eV or less in HSE06-D3(BJ) and RPBE (under 1%), and by 0.031 eV in rev-vdW-DF2 (3%). In the 38 quickest of 64 cases that were repeated whole, r²SCAN+rVV10's values differed by a median 0.013 eV (1%). But three of those searches ended with another path or site, and had values up to fourfold, or 1.5 eV, apart. RPBE has no dispersion term, so can put a state that dispersion binds, as it does a large adsorbed molecule, far too high. The methods' agreement is therefore also counted without it."}], "members": [{"member": "Si", "r²SCAN+rVV10": 0.86, "CCSD(T) on a cluster": 1.1, "HSE06-D3(BJ)": 0.95, "rev-vdW-DF2": 0.79, "RPBE": 1.14, "ωB97M-V on a cluster": 1.03}, {"member": "Zr", "r²SCAN+rVV10": 0.88, "HSE06-D3(BJ)": 0.95, "rev-vdW-DF2": 0.83, "RPBE": 0.8}], "agreement": {"margin": 0.03, "all methods but CCSD(T) on a cluster and RPBE and ωB97M-V on a cluster": {"on_each_member's_sign": {"agree": 2, "disagree": 0}, "on_each_pair's_order": {"agree": 0, "disagree": 0, "too_close_to_tell": 1}}, "all methods": {"on_each_member's_sign": {"agree": 2, "disagree": 0}, "on_each_pair's_order": {"agree": 0, "disagree": 1}}, "HSE06-D3(BJ) against r²SCAN+rVV10": {"on_each_member's_sign": {"agree": 2, "disagree": 0}, "on_each_pair's_order": {"agree": 0, "disagree": 0, "too_close_to_tell": 1}, "mean_difference": 0.08, "mean_absolute_difference_as_percent_of_the_mean_size": 9.2, "mean_absolute_difference_in_changes_between_members_as_percent_of_their_mean_size": null}, "rev-vdW-DF2 against r²SCAN+rVV10": {"on_each_member's_sign": {"agree": 2, "disagree": 0}, "on_each_pair's_order": {"agree": 0, "disagree": 0, "too_close_to_tell": 1}, "mean_difference": -0.06, "mean_absolute_difference_as_percent_of_the_mean_size": 6.9, "mean_absolute_difference_in_changes_between_members_as_percent_of_their_mean_size": null}, "RPBE against r²SCAN+rVV10": {"on_each_member's_sign": {"agree": 2, "disagree": 0}, "on_each_pair's_order": {"agree": 0, "disagree": 0, "too_close_to_tell": 1}, "mean_difference": 0.1, "mean_absolute_difference_as_percent_of_the_mean_size": 20.7, "mean_absolute_difference_in_changes_between_members_as_percent_of_their_mean_size": null}}}, {"quantity": "the largest rise on the whole way from the reactants to the products, any desorption included, in eV", "methods_and_checks": [{"for": ["Si"], "about": "Plane-wave PAW DFT on slabs in VASP 6.6.1, with no zero-point terms. A learned potential proposed the structures, r²SCAN+rVV10 converged them, and any other method is a single point on those. This sort of step missed our check against measurements. Against 4 measured apparent activation energies, of silanes with silica's OH and of water with Al–CH₃, with zero-point terms added, r²SCAN+rVV10 was off by 0.27 eV on average (31% of their mean size), and too low in 2. On the same structures the error was 0.26 eV (30%) in HSE06-D3(BJ), 0.28 eV (33%) in rev-vdW-DF2, 0.48 eV (56%) in RPBE. Of 5 differences over 0.3 eV between those cases, r²SCAN+rVV10 had the right sign in 3, and was off by 0.45 eV (55%) on average. One reference was measured in supercritical CO₂, and one is our slope through two measured rates. No barrier of a metal precursor, or on a nitride, was checked. As a rough test of energies, one molecule's ligand exchanges in r²SCAN+rVV10 released this share of a whole cycle's measured heat, which includes the film's condensation: 72% for Al₂O₃. These checks, and any counts of repeated searches, are from calculations in our DFT code, another code. On our DFT code's structures for 81 cases, VASP's barriers and energies differed from that code's by a mean 0.016 eV in r²SCAN+rVV10 (1.4% of their mean size), by 0.009 eV or less in HSE06-D3(BJ) and RPBE (under 1%), and by 0.031 eV in rev-vdW-DF2 (3%). In the 38 quickest of 64 cases that were repeated whole, r²SCAN+rVV10's values differed by a median 0.013 eV (1%). But three of those searches ended with another path or site, and had values up to fourfold, or 1.5 eV, apart. RPBE has no dispersion term, so can put a state that dispersion binds, as it does a large adsorbed molecule, far too high. The methods' agreement is therefore also counted without it. A value “on a cluster” is a hybrid's on the slab, corrected to the named method on a cluster that is cut from it, and so isn't independent of that hybrid's."}, {"for": ["Zr"], "about": "Plane-wave PAW DFT on slabs in VASP 6.6.1, with no zero-point terms. A learned potential proposed the structures, r²SCAN+rVV10 converged them, and any other method is a single point on those. This sort of step missed our check against measurements. Against 4 measured apparent activation energies, of silanes with silica's OH and of water with Al–CH₃, with zero-point terms added, r²SCAN+rVV10 was off by 0.27 eV on average (31% of their mean size), and too low in 2. On the same structures the error was 0.26 eV (30%) in HSE06-D3(BJ), 0.28 eV (33%) in rev-vdW-DF2, 0.48 eV (56%) in RPBE. Of 5 differences over 0.3 eV between those cases, r²SCAN+rVV10 had the right sign in 3, and was off by 0.45 eV (55%) on average. One reference was measured in supercritical CO₂, and one is our slope through two measured rates. No barrier of a metal precursor, or on a nitride, was checked. As a rough test of energies, one molecule's ligand exchanges in r²SCAN+rVV10 released this share of a whole cycle's measured heat, which includes the film's condensation: 72% for Al₂O₃. These checks, and any counts of repeated searches, are from calculations in our DFT code, another code. On our DFT code's structures for 81 cases, VASP's barriers and energies differed from that code's by a mean 0.016 eV in r²SCAN+rVV10 (1.4% of their mean size), by 0.009 eV or less in HSE06-D3(BJ) and RPBE (under 1%), and by 0.031 eV in rev-vdW-DF2 (3%). In the 38 quickest of 64 cases that were repeated whole, r²SCAN+rVV10's values differed by a median 0.013 eV (1%). But three of those searches ended with another path or site, and had values up to fourfold, or 1.5 eV, apart. RPBE has no dispersion term, so can put a state that dispersion binds, as it does a large adsorbed molecule, far too high. The methods' agreement is therefore also counted without it."}], "members": [{"member": "Si", "r²SCAN+rVV10": 0.86, "CCSD(T) on a cluster": 1.1, "HSE06-D3(BJ)": 0.95, "rev-vdW-DF2": 0.79, "RPBE": 1.14, "ωB97M-V on a cluster": 1.03}, {"member": "Zr", "r²SCAN+rVV10": 1.17, "HSE06-D3(BJ)": 1.13, "rev-vdW-DF2": 1.07, "RPBE": 0.8}], "agreement": {"margin": 0.03, "all methods but CCSD(T) on a cluster and RPBE and ωB97M-V on a cluster": {"on_each_member's_sign": {"agree": 2, "disagree": 0}, "on_each_pair's_order": {"agree": 1, "disagree": 0}}, "all methods": {"on_each_member's_sign": {"agree": 2, "disagree": 0}, "on_each_pair's_order": {"agree": 0, "disagree": 1}}, "HSE06-D3(BJ) against r²SCAN+rVV10": {"on_each_member's_sign": {"agree": 2, "disagree": 0}, "on_each_pair's_order": {"agree": 1, "disagree": 0}, "mean_difference": 0.025, "mean_absolute_difference_as_percent_of_the_mean_size": 6.4, "mean_absolute_difference_in_changes_between_members_as_percent_of_their_mean_size": 41.9}, "rev-vdW-DF2 against r²SCAN+rVV10": {"on_each_member's_sign": {"agree": 2, "disagree": 0}, "on_each_pair's_order": {"agree": 1, "disagree": 0}, "mean_difference": -0.085, "mean_absolute_difference_as_percent_of_the_mean_size": 8.4, "mean_absolute_difference_in_changes_between_members_as_percent_of_their_mean_size": 9.7}, "RPBE against r²SCAN+rVV10": {"on_each_member's_sign": {"agree": 2, "disagree": 0}, "on_each_pair's_order": {"agree": 0, "disagree": 1}, "mean_difference": -0.045, "mean_absolute_difference_as_percent_of_the_mean_size": 32.0, "mean_absolute_difference_in_changes_between_members_as_percent_of_their_mean_size": 209.7}}}, {"quantity": "the saddle's energy from the gas, in eV", "methods_and_checks": [{"for": ["Si"], "about": "Plane-wave PAW DFT on slabs in VASP 6.6.1, with no zero-point terms. A learned potential proposed the structures, r²SCAN+rVV10 converged them, and any other method is a single point on those. This sort of step missed our check against measurements. Against 4 measured apparent activation energies, of silanes with silica's OH and of water with Al–CH₃, with zero-point terms added, r²SCAN+rVV10 was off by 0.27 eV on average (31% of their mean size), and too low in 2. On the same structures the error was 0.26 eV (30%) in HSE06-D3(BJ), 0.28 eV (33%) in rev-vdW-DF2, 0.48 eV (56%) in RPBE. Of 5 differences over 0.3 eV between those cases, r²SCAN+rVV10 had the right sign in 3, and was off by 0.45 eV (55%) on average. One reference was measured in supercritical CO₂, and one is our slope through two measured rates. No barrier of a metal precursor, or on a nitride, was checked. As a rough test of energies, one molecule's ligand exchanges in r²SCAN+rVV10 released this share of a whole cycle's measured heat, which includes the film's condensation: 72% for Al₂O₃. These checks, and any counts of repeated searches, are from calculations in our DFT code, another code. On our DFT code's structures for 81 cases, VASP's barriers and energies differed from that code's by a mean 0.016 eV in r²SCAN+rVV10 (1.4% of their mean size), by 0.009 eV or less in HSE06-D3(BJ) and RPBE (under 1%), and by 0.031 eV in rev-vdW-DF2 (3%). In the 38 quickest of 64 cases that were repeated whole, r²SCAN+rVV10's values differed by a median 0.013 eV (1%). But three of those searches ended with another path or site, and had values up to fourfold, or 1.5 eV, apart. RPBE has no dispersion term, so can put a state that dispersion binds, as it does a large adsorbed molecule, far too high. The methods' agreement is therefore also counted without it. A value “on a cluster” is a hybrid's on the slab, corrected to the named method on a cluster that is cut from it, and so isn't independent of that hybrid's."}, {"for": ["Zr"], "about": "Plane-wave PAW DFT on slabs in VASP 6.6.1, with no zero-point terms. A learned potential proposed the structures, r²SCAN+rVV10 converged them, and any other method is a single point on those. This sort of step missed our check against measurements. Against 4 measured apparent activation energies, of silanes with silica's OH and of water with Al–CH₃, with zero-point terms added, r²SCAN+rVV10 was off by 0.27 eV on average (31% of their mean size), and too low in 2. On the same structures the error was 0.26 eV (30%) in HSE06-D3(BJ), 0.28 eV (33%) in rev-vdW-DF2, 0.48 eV (56%) in RPBE. Of 5 differences over 0.3 eV between those cases, r²SCAN+rVV10 had the right sign in 3, and was off by 0.45 eV (55%) on average. One reference was measured in supercritical CO₂, and one is our slope through two measured rates. No barrier of a metal precursor, or on a nitride, was checked. As a rough test of energies, one molecule's ligand exchanges in r²SCAN+rVV10 released this share of a whole cycle's measured heat, which includes the film's condensation: 72% for Al₂O₃. These checks, and any counts of repeated searches, are from calculations in our DFT code, another code. On our DFT code's structures for 81 cases, VASP's barriers and energies differed from that code's by a mean 0.016 eV in r²SCAN+rVV10 (1.4% of their mean size), by 0.009 eV or less in HSE06-D3(BJ) and RPBE (under 1%), and by 0.031 eV in rev-vdW-DF2 (3%). In the 38 quickest of 64 cases that were repeated whole, r²SCAN+rVV10's values differed by a median 0.013 eV (1%). But three of those searches ended with another path or site, and had values up to fourfold, or 1.5 eV, apart. RPBE has no dispersion term, so can put a state that dispersion binds, as it does a large adsorbed molecule, far too high. The methods' agreement is therefore also counted without it."}], "members": [{"member": "Si", "r²SCAN+rVV10": 0.15, "CCSD(T) on a cluster": 0.51, "HSE06-D3(BJ)": 0.34, "rev-vdW-DF2": 0.17, "RPBE": 1.03, "ωB97M-V on a cluster": 0.43}, {"member": "Zr", "r²SCAN+rVV10": -0.15, "HSE06-D3(BJ)": 0.12, "rev-vdW-DF2": -0.08, "RPBE": 0.55}], "agreement": {"margin": 0.03, "all methods but CCSD(T) on a cluster and RPBE and ωB97M-V on a cluster": {"on_each_member's_sign": {"agree": 1, "disagree": 1}, "on_each_pair's_order": {"agree": 1, "disagree": 0}}, "all methods": {"on_each_member's_sign": {"agree": 1, "disagree": 1}, "on_each_pair's_order": {"agree": 1, "disagree": 0}}, "HSE06-D3(BJ) against r²SCAN+rVV10": {"on_each_member's_sign": {"agree": 1, "disagree": 1}, "on_each_pair's_order": {"agree": 1, "disagree": 0}, "mean_difference": 0.23, "mean_absolute_difference_as_percent_of_the_mean_size": 153.3, "mean_absolute_difference_in_changes_between_members_as_percent_of_their_mean_size": 26.7}, "rev-vdW-DF2 against r²SCAN+rVV10": {"on_each_member's_sign": {"agree": 2, "disagree": 0}, "on_each_pair's_order": {"agree": 1, "disagree": 0}, "mean_difference": 0.045, "mean_absolute_difference_as_percent_of_the_mean_size": 30.0, "mean_absolute_difference_in_changes_between_members_as_percent_of_their_mean_size": 16.7}, "RPBE against r²SCAN+rVV10": {"on_each_member's_sign": {"agree": 1, "disagree": 1}, "on_each_pair's_order": {"agree": 1, "disagree": 0}, "mean_difference": 0.79, "mean_absolute_difference_as_percent_of_the_mean_size": 526.7, "mean_absolute_difference_in_changes_between_members_as_percent_of_their_mean_size": 60.0}}}, {"quantity": "the adsorption energy, in eV", "methods_and_checks": [{"for": ["Si"], "about": "Plane-wave PAW DFT on slabs in VASP 6.6.1, with no zero-point terms. A learned potential proposed the structures, r²SCAN+rVV10 converged them, and any other method is a single point on those. This sort of step missed our check against measurements. Against 4 measured apparent activation energies, of silanes with silica's OH and of water with Al–CH₃, with zero-point terms added, r²SCAN+rVV10 was off by 0.27 eV on average (31% of their mean size), and too low in 2. On the same structures the error was 0.26 eV (30%) in HSE06-D3(BJ), 0.28 eV (33%) in rev-vdW-DF2, 0.48 eV (56%) in RPBE. Of 5 differences over 0.3 eV between those cases, r²SCAN+rVV10 had the right sign in 3, and was off by 0.45 eV (55%) on average. One reference was measured in supercritical CO₂, and one is our slope through two measured rates. No barrier of a metal precursor, or on a nitride, was checked. As a rough test of energies, one molecule's ligand exchanges in r²SCAN+rVV10 released this share of a whole cycle's measured heat, which includes the film's condensation: 72% for Al₂O₃. These checks, and any counts of repeated searches, are from calculations in our DFT code, another code. On our DFT code's structures for 81 cases, VASP's barriers and energies differed from that code's by a mean 0.016 eV in r²SCAN+rVV10 (1.4% of their mean size), by 0.009 eV or less in HSE06-D3(BJ) and RPBE (under 1%), and by 0.031 eV in rev-vdW-DF2 (3%). In the 38 quickest of 64 cases that were repeated whole, r²SCAN+rVV10's values differed by a median 0.013 eV (1%). But three of those searches ended with another path or site, and had values up to fourfold, or 1.5 eV, apart. RPBE has no dispersion term, so can put a state that dispersion binds, as it does a large adsorbed molecule, far too high. The methods' agreement is therefore also counted without it. A value “on a cluster” is a hybrid's on the slab, corrected to the named method on a cluster that is cut from it, and so isn't independent of that hybrid's."}, {"for": ["Zr"], "about": "Plane-wave PAW DFT on slabs in VASP 6.6.1, with no zero-point terms. A learned potential proposed the structures, r²SCAN+rVV10 converged them, and any other method is a single point on those. This sort of step missed our check against measurements. Against 4 measured apparent activation energies, of silanes with silica's OH and of water with Al–CH₃, with zero-point terms added, r²SCAN+rVV10 was off by 0.27 eV on average (31% of their mean size), and too low in 2. On the same structures the error was 0.26 eV (30%) in HSE06-D3(BJ), 0.28 eV (33%) in rev-vdW-DF2, 0.48 eV (56%) in RPBE. Of 5 differences over 0.3 eV between those cases, r²SCAN+rVV10 had the right sign in 3, and was off by 0.45 eV (55%) on average. One reference was measured in supercritical CO₂, and one is our slope through two measured rates. No barrier of a metal precursor, or on a nitride, was checked. As a rough test of energies, one molecule's ligand exchanges in r²SCAN+rVV10 released this share of a whole cycle's measured heat, which includes the film's condensation: 72% for Al₂O₃. These checks, and any counts of repeated searches, are from calculations in our DFT code, another code. On our DFT code's structures for 81 cases, VASP's barriers and energies differed from that code's by a mean 0.016 eV in r²SCAN+rVV10 (1.4% of their mean size), by 0.009 eV or less in HSE06-D3(BJ) and RPBE (under 1%), and by 0.031 eV in rev-vdW-DF2 (3%). In the 38 quickest of 64 cases that were repeated whole, r²SCAN+rVV10's values differed by a median 0.013 eV (1%). But three of those searches ended with another path or site, and had values up to fourfold, or 1.5 eV, apart. RPBE has no dispersion term, so can put a state that dispersion binds, as it does a large adsorbed molecule, far too high. The methods' agreement is therefore also counted without it."}], "members": [{"member": "Si", "r²SCAN+rVV10": -0.71, "CCSD(T) on a cluster": -0.59, "HSE06-D3(BJ)": -0.61, "rev-vdW-DF2": -0.62, "RPBE": -0.11, "ωB97M-V on a cluster": -0.6}, {"member": "Zr", "r²SCAN+rVV10": -1.03, "HSE06-D3(BJ)": -0.82, "rev-vdW-DF2": -0.92, "RPBE": -0.25}], "agreement": {"margin": 0.03, "all methods but CCSD(T) on a cluster and RPBE and ωB97M-V on a cluster": {"on_each_member's_sign": {"agree": 2, "disagree": 0}, "on_each_pair's_order": {"agree": 1, "disagree": 0}}, "all methods": {"on_each_member's_sign": {"agree": 2, "disagree": 0}, "on_each_pair's_order": {"agree": 1, "disagree": 0}}, "HSE06-D3(BJ) against r²SCAN+rVV10": {"on_each_member's_sign": {"agree": 2, "disagree": 0}, "on_each_pair's_order": {"agree": 1, "disagree": 0}, "mean_difference": 0.155, "mean_absolute_difference_as_percent_of_the_mean_size": 17.8, "mean_absolute_difference_in_changes_between_members_as_percent_of_their_mean_size": 34.4}, "rev-vdW-DF2 against r²SCAN+rVV10": {"on_each_member's_sign": {"agree": 2, "disagree": 0}, "on_each_pair's_order": {"agree": 1, "disagree": 0}, "mean_difference": 0.1, "mean_absolute_difference_as_percent_of_the_mean_size": 11.5, "mean_absolute_difference_in_changes_between_members_as_percent_of_their_mean_size": 6.3}, "RPBE against r²SCAN+rVV10": {"on_each_member's_sign": {"agree": 2, "disagree": 0}, "on_each_pair's_order": {"agree": 1, "disagree": 0}, "mean_difference": 0.69, "mean_absolute_difference_as_percent_of_the_mean_size": 79.3, "mean_absolute_difference_in_changes_between_members_as_percent_of_their_mean_size": 56.2}}}, {"quantity": "the reaction energy, in eV", "methods_and_checks": [{"for": ["Si"], "about": "Plane-wave PAW DFT on slabs in VASP 6.6.1, with no zero-point terms. A learned potential proposed the structures, r²SCAN+rVV10 converged them, and any other method is a single point on those. This sort of step missed our check against measurements. Against 4 measured apparent activation energies, of silanes with silica's OH and of water with Al–CH₃, with zero-point terms added, r²SCAN+rVV10 was off by 0.27 eV on average (31% of their mean size), and too low in 2. On the same structures the error was 0.26 eV (30%) in HSE06-D3(BJ), 0.28 eV (33%) in rev-vdW-DF2, 0.48 eV (56%) in RPBE. Of 5 differences over 0.3 eV between those cases, r²SCAN+rVV10 had the right sign in 3, and was off by 0.45 eV (55%) on average. One reference was measured in supercritical CO₂, and one is our slope through two measured rates. No barrier of a metal precursor, or on a nitride, was checked. As a rough test of energies, one molecule's ligand exchanges in r²SCAN+rVV10 released this share of a whole cycle's measured heat, which includes the film's condensation: 72% for Al₂O₃. These checks, and any counts of repeated searches, are from calculations in our DFT code, another code. On our DFT code's structures for 81 cases, VASP's barriers and energies differed from that code's by a mean 0.016 eV in r²SCAN+rVV10 (1.4% of their mean size), by 0.009 eV or less in HSE06-D3(BJ) and RPBE (under 1%), and by 0.031 eV in rev-vdW-DF2 (3%). In the 38 quickest of 64 cases that were repeated whole, r²SCAN+rVV10's values differed by a median 0.013 eV (1%). But three of those searches ended with another path or site, and had values up to fourfold, or 1.5 eV, apart. RPBE has no dispersion term, so can put a state that dispersion binds, as it does a large adsorbed molecule, far too high. The methods' agreement is therefore also counted without it. A value “on a cluster” is a hybrid's on the slab, corrected to the named method on a cluster that is cut from it, and so isn't independent of that hybrid's."}, {"for": ["Zr"], "about": "Plane-wave PAW DFT on slabs in VASP 6.6.1, with no zero-point terms. A learned potential proposed the structures, r²SCAN+rVV10 converged them, and any other method is a single point on those. This sort of step missed our check against measurements. Against 4 measured apparent activation energies, of silanes with silica's OH and of water with Al–CH₃, with zero-point terms added, r²SCAN+rVV10 was off by 0.27 eV on average (31% of their mean size), and too low in 2. On the same structures the error was 0.26 eV (30%) in HSE06-D3(BJ), 0.28 eV (33%) in rev-vdW-DF2, 0.48 eV (56%) in RPBE. Of 5 differences over 0.3 eV between those cases, r²SCAN+rVV10 had the right sign in 3, and was off by 0.45 eV (55%) on average. One reference was measured in supercritical CO₂, and one is our slope through two measured rates. No barrier of a metal precursor, or on a nitride, was checked. As a rough test of energies, one molecule's ligand exchanges in r²SCAN+rVV10 released this share of a whole cycle's measured heat, which includes the film's condensation: 72% for Al₂O₃. These checks, and any counts of repeated searches, are from calculations in our DFT code, another code. On our DFT code's structures for 81 cases, VASP's barriers and energies differed from that code's by a mean 0.016 eV in r²SCAN+rVV10 (1.4% of their mean size), by 0.009 eV or less in HSE06-D3(BJ) and RPBE (under 1%), and by 0.031 eV in rev-vdW-DF2 (3%). In the 38 quickest of 64 cases that were repeated whole, r²SCAN+rVV10's values differed by a median 0.013 eV (1%). But three of those searches ended with another path or site, and had values up to fourfold, or 1.5 eV, apart. RPBE has no dispersion term, so can put a state that dispersion binds, as it does a large adsorbed molecule, far too high. The methods' agreement is therefore also counted without it."}], "members": [{"member": "Si", "r²SCAN+rVV10": -0.37, "HSE06-D3(BJ)": -0.23, "rev-vdW-DF2": -0.31, "RPBE": -0.11}, {"member": "Zr", "r²SCAN+rVV10": -0.1, "HSE06-D3(BJ)": 0.07, "rev-vdW-DF2": -0.07, "RPBE": 0.09}], "agreement": {"margin": 0.03, "all methods but RPBE": {"on_each_member's_sign": {"agree": 1, "disagree": 1}, "on_each_pair's_order": {"agree": 1, "disagree": 0}}, "all methods": {"on_each_member's_sign": {"agree": 1, "disagree": 1}, "on_each_pair's_order": {"agree": 1, "disagree": 0}}, "HSE06-D3(BJ) against r²SCAN+rVV10": {"on_each_member's_sign": {"agree": 1, "disagree": 1}, "on_each_pair's_order": {"agree": 1, "disagree": 0}, "mean_difference": 0.155, "mean_absolute_difference_as_percent_of_the_mean_size": 66.0, "mean_absolute_difference_in_changes_between_members_as_percent_of_their_mean_size": 11.1}, "rev-vdW-DF2 against r²SCAN+rVV10": {"on_each_member's_sign": {"agree": 2, "disagree": 0}, "on_each_pair's_order": {"agree": 1, "disagree": 0}, "mean_difference": 0.045, "mean_absolute_difference_as_percent_of_the_mean_size": 19.1, "mean_absolute_difference_in_changes_between_members_as_percent_of_their_mean_size": 11.1}, "RPBE against r²SCAN+rVV10": {"on_each_member's_sign": {"agree": 1, "disagree": 1}, "on_each_pair's_order": {"agree": 1, "disagree": 0}, "mean_difference": 0.225, "mean_absolute_difference_as_percent_of_the_mean_size": 95.7, "mean_absolute_difference_in_changes_between_members_as_percent_of_their_mean_size": 25.9}}}]}